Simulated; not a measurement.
{"formula": "Y4Pd12Cu", "space_group": "Im-3m", "property": "Bader charges", "method": {"name": "r²SCAN, with Bader's analysis of the density", "program": "our DFT code", "known_error": "In our tests on over 100 crystals, our DFT code's and VASP's mean charges of an element differed by 0.01 e in the median, and by about 0.3 e at most, in perchlorates, where our DFT code's match a calculation with all the electrons."}, "notes": ["Sites are numbered by element in the order of the structure's list, and are given only where an element's atoms differ by 0.05 e or more.", "A Bader charge is not an oxidation state: in a salt it's usually smaller, and in an alloy it also counts how the atoms share the space.", "Our own script averages the atoms' charges, and gives any maximum of the density on a bond between two like atoms of a non-metal or metalloid to those atoms.", "Electrons between the atoms, as in an electride, count as an atom's unless the density has a maximum there."], "values": {"mean_charges_e": {"Y": 1.78, "Pd": -0.6, "Cu": 0.05}, "charges_of_unlike_sites_e": {"Pd1": -0.56, "Pd2": -0.63}, "mean_basin_volumes_Å3": {"Y": 14.0, "Pd": 18.9, "Cu": 11.6}}, "structure": {"cell": {"a": 8.375}, "sites": [["Y", "8c", 0.25, 0.25, 0.25], ["Pd", "12d", 0.25, 0, 0.5], ["Pd", "12e", 0.2877, 0, 0], ["Cu", "2a", 0, 0, 0]], "relaxed_in": "r²SCAN", "starting_structure": "a calculated one from the Alexandria database"}, "ground_state": {"method": "r²SCAN", "program": "our DFT code", "energy_above_hull_meV_per_atom": 29, "magnetic_order": "none"}, "run_times": {"this_property": ["Our DFT code, r²SCAN single point with Bader charges (17 atoms, 7×7×7 k-mesh): 24 s on 4 vCPUs (AMD EPYC)."]}}